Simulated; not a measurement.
{"formula": "MgCO3", "space_group": "R-3c", "property": "the electronic and static permittivities, Born charges and optical vibrations at Γ", "method": {"name": "the dielectric response, starting from the crystal as relaxed in B3LYP", "program": "our DFT code", "run_in": "B3LYP", "as_run": ["Our DFT code calculated the response to a field and the vibrations at Γ by perturbation theory in B3LYP, for the relaxed crystal."], "by_quantity": ["birefringence: B3LYP, of the electrons alone, at long wavelengths; in size", "refractive index: B3LYP, of the electrons alone, at long wavelengths"], "in_general": "Perturbation theory gives the electronic permittivity and, except in most magnets, the Born charges. Where it can't take the ground state's functional, another stands in. Harmonic vibrations give the ions' part. Against measurements, r²SCAN's electronic permittivity was typically 5% off (HSE06's 2%), at worst 31% high or 66% low, and the top frequency 3%. Across 120 crystals, r²SCAN's static permittivity was typically 4% off below 20, and 21% above. Our DFT code gives the electrons' response and force constants. A repeat uses VASP. Our own scripts take slopes where runs give only forces or Berry phases, impose symmetry and sum rules, find the modes, and apply Gonze and Lee's formulas."}, "notes": ["Our DFT code calculated the response to a field and the vibrations at Γ by perturbation theory in B3LYP, for the relaxed crystal."], "values": {"electronic_permittivity": 2.59, "static_permittivity": 6.9, "refractive_index": 1.611, "birefringence": 0.173, "lowest_optical_vibration_at_Γ_in_cm⁻¹": 206, "highest_vibration_at_Γ_without_the_longitudinal_shift_in_cm⁻¹": 1457, "highest_vibration_at_Γ_with_the_longitudinal_shift_in_cm⁻¹": 1610}, "structure": {"cell": {"a": 4.657, "c": 15.174}, "sites": [["Mg", "6b", 0, 0, 0], ["C", "6a", 0, 0, 0.25], ["O", "18e", 0.2754, 0, 0.25]], "relaxed_in": "B3LYP", "starting_structure": "a measured one from the Crystallography Open Database"}, "notes_on_the_results": {"notes": ["Electronic permittivity ε∞, with the ions held: 2.78 in the plane of a and b and 2.23 along c, with a mean of 2.59. Well below the gap and above the vibrations, the mean gives a refractive index of 1.611, and the birefringence is 0.173, with the lower index for a field along c.", "Born charges in e, as means over directions: Mg +2.24, C +2.26 (principal values +0.57, +3.11 and +3.11), O −1.50 (principal values −2.42, −1.24 and −0.85).", "Static permittivity, with the ions free and the cell held: 7.42 in the plane of a and b and 5.82 along c, with a mean of 6.89. Of the 4.29 that the ions add to the mean, 1.95 comes from the vibration at 336 cm⁻¹ (kinetic energy 59% Mg and 37% O), 0.79 from that at 238 cm⁻¹ (57% O and 40% Mg) and 0.51 from that at 236 cm⁻¹ (86% O and 14% Mg). The polar vibrations' mean frequency, weighted by what each adds and taken over inverse squares, is 306 cm⁻¹.", "Optical vibrations at Γ, without the longitudinal shift, run from 206 to 1457 cm⁻¹, and number 27. The lowest one's kinetic energy is 82% O and 18% C, and the highest one's 75% C and 25% O. With the field that a long polar wave brings, the highest frequency in any direction is 1610 cm⁻¹."]}, "run_times": {"this_calculation": ["Our DFT code, B3LYP DFPT Γ-point phonons with their ground state (10 atoms, 108 k-points): 3.5 min on 16 vCPUs (Intel Xeon).", "Our DFT code, B3LYP single point (10 atoms, 25 k-points): 9 s on 16 vCPUs (Intel Xeon).", "Our DFT code, B3LYP DFPT permittivity and Born charges with their ground state (10 atoms, 25 k-points): 29 s on 16 vCPUs (Intel Xeon).", "Together these used 67 vCPU-minutes."]}}